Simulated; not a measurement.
{"material": "amorphous InGaZnO₄", "defect": "Ir in place of In", "method": "These results are calculated by density functional theory, in the hybrid HSE06 unless a key names another functional. The film is modelled by 6 periodic cells, with no surface, which were chosen from 8 for a low energy and a wide gap. First the learned potential PET-MAD-S 1.6 quenched them from the melt at about 60 K/ps, with springs to keep hot anions from pairing. r²SCAN then aged each by keeping whichever of over 100 local disturbances lowered it, and r²SCAN+rVV10 relaxed it to zero stress. Plain r²SCAN then relaxed its atoms once more. Each site is a random In atom of a cell. The film only relaxes about the defect, and isn't melted or annealed with it, so an impurity that was there during growth may be bonded otherwise. Our plane-wave PAW DFT code relaxed each charge at fixed volume and spin, first in r²SCAN (500 eV) from distorted starts and from the neighbouring charges' structures, and then in HSE06 (450 eV) from the best of those, at the k-point (¼, ¼, ¼), with Γ too for the band edges. Spin–orbit coupling and zero-point motion are left out. Charged cells have Kumagai and Oba's correction, and vertical levels that of Gake et al., both in our own code, with the film's dielectric constants from perturbation theory in r²SCAN, at Γ in one to three of its cells.", "known_error": "In our tests, mostly on vacancies, H and main-group guests in oxides and nitrides, a site's thermodynamic level in HSE06 moved by 0.05 eV in VASP at the same structures (root mean square), by 0.2 in a cell four times as large, and by 0.2 with 60% more starts, which moved a mean of six sites by 0.1. Most hardly moved, and a few by 1 eV or more. Those starts moved HSE06's vertical levels by 0.4 eV, and formation energies in both HSE06 and r²SCAN by 0.2, apart from two sites in Si₃N₄. Where we compared them, HSE06's gaps of such cells lay from about 1.5 eV under measured ones (SiO₂ and AlN) to about 1 over (Nb₂O₅), so whether a level near an edge is in a real film's gap isn't settled.", "check_against_measurements": "In HSE06, eleven vertical levels in amorphous oxides were 0.9 eV from measured absorption, photoemission and detrapping energies (root mean square), which misses our bar of 0.6, though an absorption also has the attraction that these leave out. The error in a change was 1.2 eV, against 2.1 for predicting none. HSE06's thermodynamic levels in two silicate glasses failed against redox potentials in melts: under 80% of pairs were in order, and changes were worse than predicting none. A melt compensates each charge and these cells don't, and the errors follow the defect's charge, by about 1 eV for each unit.", "definitions": "A level is the Fermi level at which two relaxed charges are equal in energy, whatever barrier lies between them. A vertical level keeps the atoms of its first charge, and has no attraction between electron and hole. Each method's edges are its own highest filled and lowest empty levels of the same cell with nothing added. They can be tail states, and they and the film's own traps can lie on the miscoordinated atoms that a fast quench leaves. U is the level at which a charge gains an electron less that at which it loses one. It is given only at sites where every carrier is on or beside the defect, and the spin on the Ir changes in both steps with no bond between anions made or broken, so its mean needn't be the difference of the mean levels. A carrier counts as spread if under about half of it lies in a sphere of 15 atoms' volume. So small a cell can't hold a shallow, hydrogen-like state. A state with no unpaired electron is spin-restricted. Each method has its own state of each charge, which is the lowest that it found, except that one with a spread carrier has to be 0.7 eV lower to count, and one with a carrier trapped elsewhere 0.5 eV. Charges that weren't tried can be lower, as the film itself can trap further carriers. A bond is any contact within 0.45 Å of the covalent radii's sum that no third atom bridges at over 80°. Formation energies have the Fermi level at the method's own valence edge, and exchange atoms with fcc Ir and tetragonal In. They leave out what the glass itself gained, where undoing the defect shows a gain. If the Ir held all the change, its formal valence would be the charge plus 3. An atom's spin or share is that in its Voronoi cell.", "charges_tried": ["+2", "+1", "0", "−1", "−2"], "site": "2 of 6", "place_angstrom": [5.02, 1.25, 7.4], "bonds_of_the_In_that_was_there_in_r2scan": "O at 2.04, O at 2.07, O at 2.17, O at 2.17, O at 2.29 Å", "the_host_cells_atoms_by_number_of_bonds_in_r2scan": {"Ga": {"4": 6, "5": 8, "6": 1}, "In": {"5": 10, "6": 5}, "O": {"3": 24, "4": 36}, "Zn": {"4": 9, "5": 6}}, "structure_before_relaxing_made_from_the_r2scan_host": {"lattice_angstrom": [[10.762, 0.066, 0.097], [0.063, 10.805, 0.177], [0.095, 0.18, 10.939]], "positions_angstrom": {"Ga1": [2.59, 1.94, 9.95], "Ga2": [9.46, 5.18, 1.3], "Ga3": [8.39, 5.13, 3.94], "Ga4": [1.26, 4.55, 8.1], "Ga5": [6.29, 9.72, 11.12], "Ga6": [4.01, 0.73, 1.12], "Ga7": [6.74, 2.55, 2.58], "Ga8": [10.68, 6.8, 5.81], "Ga9": [8.2, 8.57, 4.91], "Ga10": [0.87, 7.82, 10.65], "Ga11": [3.27, 10.95, 4.59], "Ga12": [10.82, 9.31, 8.26], "Ga13": [5.03, 8.96, 6.16], "Ga14": [10.84, 10.17, 5.41], "Ga15": [7.65, 3.0, 7.92], "In16": [9.28, 6.02, 9.02], "In17": [0.11, 2.49, 3.29], "In18": [4.53, 4.32, 8.61], "In19": [1.58, 4.73, 0.12], "In20": [3.79, 6.86, 1.08], "In21": [2.47, 7.81, 7.76], "In22": [6.45, 4.66, 0.59], "In23": [7.12, 6.26, 6.6], "In24": [5.58, 7.35, 9.18], "In25": [9.94, 1.98, 0.24], "In26": [10.5, 1.49, 8.12], "In27": [7.66, 9.73, 8.04], "In28": [9.11, 10.71, 2.88], "In29": [1.54, -0.77, 1.87], "O30": [0.79, 1.58, 9.8], "O31": [6.65, 2.2, 6.33], "O32": [8.01, 4.81, 7.81], "O33": [10.56, 5.55, 7.14], "O34": [3.7, 5.92, 4.23], "O35": [1.93, 3.27, 3.97], "O36": [2.5, 5.78, 7.56], "O37": [8.74, 2.41, 9.47], "O38": [5.19, 3.3, 3.35], "O39": [0.21, 6.23, 1.0], "O40": [3.24, 0.99, 2.78], "O41": [0.17, 4.73, 9.59], "O42": [0.91, 6.65, 4.17], "O43": [9.47, 10.35, 9.03], "O44": [1.7, 10.01, 4.28], "O45": [2.45, 6.85, 10.43], "O46": [6.78, 5.02, 4.88], "O47": [5.78, 6.3, 1.88], "O48": [5.98, 2.78, 8.81], "O49": [10.55, 3.63, 1.44], "O50": [3.52, 1.16, 5.84], "O51": [9.92, 0.97, 4.46], "O52": [4.34, 8.73, 8.19], "O53": [4.11, 3.74, 6.53], "O54": [4.89, 8.53, 10.82], "O55": [5.25, 6.01, 7.52], "O56": [10.02, 9.07, 4.0], "O57": [6.51, 7.97, 5.59], "O58": [0.98, 3.03, 7.03], "O59": [4.65, 9.75, 4.46], "O60": [8.87, 6.41, 2.65], "O61": [7.66, 8.47, 0.38], "O62": [3.41, 2.37, 0.53], "O63": [7.3, 1.08, 3.52], "O64": [8.87, 6.82, 5.34], "O65": [8.54, 0.46, 0.73], "O66": [9.07, 2.29, 6.86], "O67": [7.85, 4.05, 2.41], "O68": [2.81, 10.54, 0.41], "O69": [7.53, 7.61, 8.38], "O70": [5.66, 10.69, 1.51], "O71": [9.84, 4.11, 4.41], "O72": [6.04, 10.35, 6.89], "O73": [6.3, 2.59, 0.79], "O74": [10.92, 0.94, 1.97], "O75": [0.5, 8.24, 6.59], "O76": [1.64, 9.1, 9.21], "O77": [10.29, 7.79, 9.43], "O78": [2.63, 3.78, 9.35], "O79": [3.59, 0.92, 8.82], "O80": [8.37, 5.52, 10.86], "O81": [0.57, 10.71, 7.01], "O82": [2.87, 4.91, 1.76], "O83": [3.44, 7.96, 5.93], "O84": [5.09, 5.59, 10.27], "O85": [6.61, 10.75, 9.64], "O86": [8.71, 9.92, 6.14], "O87": [10.83, 8.96, 1.07], "O88": [7.55, 9.1, 3.23], "O89": [2.63, 8.15, 2.28], "Zn90": [9.31, 9.74, 10.92], "Zn91": [3.38, 3.04, 2.48], "Zn92": [2.5, 2.79, 5.85], "Zn93": [7.36, 7.53, 2.01], "Zn94": [2.01, 5.19, 3.55], "Zn95": [7.1, 1.61, 10.35], "Zn96": [2.75, 7.88, 4.16], "Zn97": [6.07, 10.35, 3.41], "Zn98": [5.56, 3.35, 5.28], "Zn99": [5.35, 5.39, 3.52], "Zn100": [10.04, 3.86, 6.28], "Zn101": [10.63, 7.55, 2.73], "Zn102": [8.13, 1.13, 5.47], "Zn103": [3.49, 9.87, 9.66], "Zn104": [3.84, 5.79, 6.11], "Ir105": [5.02, 1.25, 7.4]}}, "gap_in_hse06_ev": 2.61, "gap_in_r2scan_ev": 1.39, "levels": [{"charges": "+2/+1", "above_valence_edge_in_hse06_ev": 1.68, "below_conduction_edge_in_hse06_ev": 0.93, "above_valence_edge_in_r2scan_ev": 1.01}, {"charges": "+1/0", "above_valence_edge_in_hse06_ev": 2.56, "below_conduction_edge_in_hse06_ev": 0.05, "above_valence_edge_in_r2scan_ev": 1.76}, {"charges": "0/−1", "above_valence_edge_in_hse06_ev": 3.51, "below_conduction_edge_in_hse06_ev": -0.9, "above_valence_edge_in_r2scan_ev": 2.43, "notes_on_hse06": ["Here it lies above the conduction edge, so charge −1 is at best metastable."]}, {"charges": "−1/−2", "above_valence_edge_in_hse06_ev": 3.64, "below_conduction_edge_in_hse06_ev": -1.03, "above_valence_edge_in_r2scan_ev": 2.64, "notes_on_hse06": ["Here it lies above the conduction edge, so charge −2 is at best metastable."]}], "vertical_levels": [{"from_charge": "+2", "to_charge": "+1", "above_valence_edge_in_hse06_ev": 2.51, "below_conduction_edge_in_hse06_ev": 0.1}, {"from_charge": "+1", "to_charge": "+2", "above_valence_edge_in_hse06_ev": 0.86, "below_conduction_edge_in_hse06_ev": 1.75}, {"from_charge": "0", "to_charge": "+1", "above_valence_edge_in_hse06_ev": 1.57, "below_conduction_edge_in_hse06_ev": 1.04}, {"from_charge": "−1", "to_charge": "0", "above_valence_edge_in_hse06_ev": 1.99, "below_conduction_edge_in_hse06_ev": 0.62}, {"from_charge": "−2", "to_charge": "−1", "above_valence_edge_in_hse06_ev": 2.6, "below_conduction_edge_in_hse06_ev": 0.01}], "u_by_charge_in_hse06_ev": {"+1": 0.88, "0": 0.95, "−1": 0.13}, "states_in_hse06": [{"charge": "+2", "unpaired_electrons": 2, "carriers": "on or beside the defect", "lowest_of_the_charges_tried_at_fermi_levels": "below 1.68 eV", "formation_energy_in_r2scan_ev": 1.44, "correction_included_in_hse06_ev": 0.6, "bonds_of_the_added_Ir": "O at 1.88, O at 1.93, O at 1.95, O at 1.98, O at 1.99, O at 2.10 Å", "atoms_with_most_spin": [{"atom": "Ir105", "spin": 1.16}, {"atom": "O31", "spin": 0.29, "from_the_added_atom_angstrom": 1.9, "bonds": "Ir at 1.88, Zn at 1.95, Zn at 2.12 Å"}, {"atom": "O79", "spin": 0.23, "from_the_added_atom_angstrom": 1.9, "bonds": "Ga at 1.90, Ir at 1.93, Zn at 2.09 Å"}, {"atom": "O72", "spin": 0.16, "from_the_added_atom_angstrom": 2.0, "bonds": "Ga at 1.93, Ir at 1.95, In at 2.17 Å"}], "unpaired_electrons_tried_in_either_method": [0, 2, 4], "starts": {"HSE06": 1, "r²SCAN": 11}, "largest_force_ev_per_angstrom": 0.033, "relaxed_positions_of_atoms_that_moved_over_0.15_angstrom": {"Ga6": [4.14, 0.79, 1.01], "Ga15": [7.7, 3.08, 8.17], "In26": [10.34, 1.47, 8.08], "In29": [1.64, -0.69, 1.7], "O31": [6.09, 2.0, 5.81], "O34": [3.86, 5.16, 4.53], "O38": [5.18, 3.26, 3.14], "O40": [3.22, 0.91, 2.63], "O48": [5.96, 2.58, 8.49], "O50": [3.35, 1.0, 5.87], "O52": [4.31, 8.6, 8.12], "O53": [4.01, 3.27, 6.8], "O55": [5.28, 5.85, 7.51], "O57": [6.47, 8.07, 5.78], "O58": [0.79, 3.01, 7.05], "O66": [8.75, 2.29, 6.85], "O68": [2.92, 10.67, 0.19], "O72": [5.73, 10.53, 7.16], "O79": [3.66, 1.04, 8.57], "O86": [8.46, 10.05, 6.17], "Zn92": [2.29, 2.67, 5.87], "Zn95": [7.27, 1.41, 10.46], "Zn96": [2.45, 8.11, 4.19], "Zn98": [5.21, 3.59, 5.12], "Zn100": [9.86, 3.88, 6.33], "Zn102": [7.99, 1.15, 5.38], "Zn103": [3.56, 9.89, 9.47], "Zn104": [3.9, 6.01, 6.17], "Ir105": [4.83, 1.48, 7.1]}}, {"charge": "+1", "unpaired_electrons": 1, "carriers": "on or beside the defect", "lowest_of_the_charges_tried_at_fermi_levels": "above 1.68 eV and below 2.56 eV", "formation_energy_in_r2scan_ev": 2.46, "correction_included_in_hse06_ev": 0.15, "bonds_of_the_added_Ir": "O at 1.91, O at 1.98, O at 2.01, O at 2.04, O at 2.05, O at 2.11 Å", "atoms_with_most_spin": [{"atom": "Ir105", "spin": 0.65}, {"atom": "O31", "spin": 0.18, "from_the_added_atom_angstrom": 1.9, "bonds": "Ir at 1.91, Zn at 1.92, Zn at 2.02 Å"}], "unpaired_electrons_tried_in_either_method": [1, 3, 5], "starts": {"HSE06": 1, "r²SCAN": 12}, "largest_force_ev_per_angstrom": 0.029, "relaxed_positions_of_atoms_that_moved_over_0.15_angstrom": {"Ga15": [7.72, 3.06, 8.15], "In29": [1.62, -0.7, 1.73], "O31": [6.19, 2.04, 5.83], "O34": [3.84, 5.21, 4.51], "O38": [5.16, 3.27, 3.16], "O40": [3.21, 0.9, 2.65], "O48": [5.99, 2.58, 8.52], "O50": [3.39, 1.03, 5.86], "O53": [4.03, 3.35, 6.77], "O55": [5.29, 5.86, 7.52], "O57": [6.48, 8.05, 5.75], "O58": [0.82, 3.02, 7.05], "O66": [8.8, 2.27, 6.86], "O68": [2.89, 10.6, 0.23], "O72": [5.83, 10.49, 7.09], "O79": [3.66, 1.01, 8.62], "O84": [5.16, 5.47, 10.22], "O85": [6.69, 10.65, 9.74], "O86": [8.57, 10.0, 6.16], "Zn92": [2.33, 2.7, 5.88], "Zn95": [7.25, 1.43, 10.44], "Zn96": [2.47, 8.1, 4.22], "Zn98": [5.25, 3.57, 5.14], "Zn100": [9.88, 3.88, 6.34], "Zn102": [7.94, 1.12, 5.42], "Zn103": [3.56, 9.94, 9.44], "Zn104": [3.89, 5.99, 6.18], "Ir105": [4.86, 1.52, 7.09]}}, {"charge": "0", "unpaired_electrons": 0, "carriers": "on or beside the defect", "lowest_of_the_charges_tried_at_fermi_levels": "above 2.56 eV", "formation_energy_in_r2scan_ev": 4.22, "bonds_of_the_added_Ir": "O at 2.06, O at 2.06, O at 2.07, O at 2.07, O at 2.11, O at 2.12 Å", "other_minima": [{"uncorrected_energy_over_this_in_hse06_ev": 0.58, "unpaired_electrons": 2}], "unpaired_electrons_tried_in_either_method": [0, 2, 4], "starts": {"HSE06": 2, "r²SCAN": 16}, "largest_force_ev_per_angstrom": 0.026, "relaxed_positions_of_atoms_that_moved_over_0.15_angstrom": {"Ga13": [4.98, 9.11, 6.28], "O48": [6.01, 2.59, 8.7], "O53": [4.15, 3.5, 6.7], "O54": [5.02, 8.4, 10.89], "O57": [6.48, 8.09, 5.8], "O61": [7.76, 8.45, 0.52], "O68": [2.9, 10.53, 0.27], "O72": [5.83, 10.53, 7.15], "O79": [3.44, 1.03, 8.52], "O85": [6.69, 10.66, 9.78], "O86": [8.58, 10.0, 6.2], "Zn103": [3.47, 10.03, 9.4], "Zn104": [3.89, 5.97, 6.15], "Ir105": [4.92, 1.59, 7.19]}}, {"charge": "−1", "unpaired_electrons": 1, "carriers": "on or beside the defect", "formation_energy_in_r2scan_ev": 6.65, "correction_included_in_hse06_ev": 0.07, "bonds_of_the_added_Ir": "O at 1.99, O at 2.01, O at 2.06, O at 2.11 Å", "atoms_with_most_spin": [{"atom": "Ir105", "spin": 0.79}], "other_minima": [{"uncorrected_energy_over_this_in_hse06_ev": 0.47, "unpaired_electrons": 3, "carriers": "some away from the defect"}], "unpaired_electrons_tried_in_either_method": [1, 3], "starts": {"HSE06": 2, "r²SCAN": 15}, "largest_force_ev_per_angstrom": 0.022, "relaxed_positions_of_atoms_that_moved_over_0.15_angstrom": {"Ga3": [8.35, 4.99, 3.87], "Ga5": [6.32, 9.58, 11.22], "In18": [4.4, 4.39, 8.45], "In22": [6.39, 4.52, 0.44], "In25": [10.07, 1.88, 0.25], "O32": [8.2, 4.81, 7.69], "O38": [5.12, 3.13, 3.41], "O40": [3.15, 0.86, 2.66], "O47": [5.78, 6.1, 1.87], "O48": [6.01, 3.17, 8.89], "O50": [3.46, 1.36, 5.6], "O53": [3.92, 3.9, 6.4], "O57": [6.53, 8.09, 5.77], "O61": [7.7, 8.37, 0.51], "O72": [5.97, 10.45, 7.01], "O79": [4.02, 0.93, 9.04], "O85": [6.73, 10.6, 9.77], "Zn92": [2.33, 2.86, 5.83], "Zn93": [7.31, 7.38, 2.09], "Zn95": [7.26, 1.47, 10.44], "Zn98": [5.0, 2.61, 5.39], "Zn99": [5.32, 5.16, 3.57], "Zn100": [9.88, 3.99, 6.38], "Ir105": [5.66, 1.35, 7.87]}}, {"charge": "−2", "unpaired_electrons": 0, "carriers": "on or beside the defect", "formation_energy_in_r2scan_ev": 9.29, "correction_included_in_hse06_ev": 0.34, "bonds_of_the_added_Ir": "O at 2.04, O at 2.07, O at 2.09, O at 2.21, Zn at 2.86 Å", "other_minima": [{"uncorrected_energy_over_this_in_hse06_ev": -0.27, "unpaired_electrons": 0, "carriers": "some spread over the cell"}, {"uncorrected_energy_over_this_in_hse06_ev": -0.04, "unpaired_electrons": 2, "carriers": "some away from the defect"}, {"uncorrected_energy_over_this_in_hse06_ev": 0.99, "unpaired_electrons": 4, "carriers": "some away from the defect"}], "unpaired_electrons_tried_in_either_method": [0, 2, 4], "starts": {"HSE06": 4, "r²SCAN": 17}, "largest_force_ev_per_angstrom": 0.039, "relaxed_positions_of_atoms_that_moved_over_0.15_angstrom": {"Ga1": [2.75, 1.94, 9.91], "Ga2": [9.34, 5.04, 1.28], "Ga3": [8.37, 4.94, 3.93], "Ga5": [6.35, 9.47, 11.29], "Ga13": [5.0, 9.16, 6.33], "In18": [4.35, 4.37, 8.35], "In22": [6.27, 4.33, 0.11], "In25": [10.06, 1.83, 0.26], "O32": [8.22, 4.78, 7.68], "O33": [10.67, 5.67, 7.15], "O34": [3.71, 6.0, 4.1], "O38": [5.15, 3.1, 3.41], "O39": [0.07, 6.16, 0.97], "O40": [3.18, 0.85, 2.66], "O46": [6.81, 5.21, 4.78], "O47": [5.76, 5.97, 1.81], "O48": [6.07, 3.44, 9.06], "O50": [3.43, 1.37, 5.61], "O53": [3.89, 3.96, 6.3], "O57": [6.56, 8.21, 5.95], "O59": [4.65, 9.84, 4.6], "O60": [8.85, 6.25, 2.69], "O61": [7.72, 8.25, 0.6], "O64": [8.88, 6.96, 5.46], "O65": [8.63, 0.33, 0.74], "O67": [8.05, 3.76, 2.5], "O70": [5.64, 10.54, 1.55], "O72": [5.93, 10.63, 7.1], "O73": [6.37, 2.41, 0.8], "O79": [4.14, 0.94, 9.21], "O80": [8.26, 5.35, 10.82], "O84": [4.89, 5.65, 10.19], "O85": [6.91, 10.39, 9.85], "O88": [7.46, 8.94, 3.31], "Zn90": [9.23, 9.58, 10.85], "Zn92": [2.3, 2.89, 5.79], "Zn93": [7.24, 7.25, 2.15], "Zn95": [7.24, 1.38, 10.34], "Zn98": [5.01, 2.59, 5.45], "Zn99": [5.31, 5.12, 3.52], "Zn100": [9.88, 3.99, 6.45], "Zn104": [3.9, 5.93, 6.0], "Ir105": [5.66, 1.56, 7.96]}}]}